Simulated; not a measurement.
{"conductor": "Al3Zr (D023)", "space_group": "I4/mmm (139)", "shape": "a free-standing (101) film with both faces ending in Al that, as cut, lies 0.49 Å above the next layer, of Al", "atoms_in_the_bare_cut's_repeat": "Al13Zr4", "nominal_thickness_nm_at_r²SCAN's_lattice": 0.83, "series": ["The (101) films of Al3Zr (D023) with both faces ending in Al that, as cut, lies 0.49 Å above the next layer, of Al"], "about": "The ballistic conductance counts the channels that are open along the current, with the atoms at rest. It's the most that this perfect periodic structure could pass, with ideal contacts, and isn't a resistivity: a real line conducts far less once it's longer than a mean free path, and roughness can scatter its surface's states most.", "method": "Plane-wave PAW DFT in VASP, in r²SCAN, PBEsol, RPBE and PBEsol+SOC, at 450 eV, with the datasets Al and Zr_sv, about 15 Å of vacuum and no dipole correction. The structure is r²SCAN's, and in PBEsol and RPBE it's scaled evenly to that method's own bulk volume, without being relaxed again. PBEsol+SOC adds spin–orbit coupling to PBEsol's converged potential, without further self-consistency. The self-consistent run, which gives the work function, has a Gaussian smearing of 0.06 eV, and k-points that span 60 Å or more. In its fixed potential we took the bands and their slopes at 72 k-points in r²SCAN. Our own script then continued each level linearly across its cell of that mesh, found the chemical potential at 300 K, and averaged the number of open channels over the electrons' energies. The bulk's values are calculated likewise, along the same direction. The nominal thickness is that of a layer that holds the conductor's atoms at the bulk's mean volume for an atom. The excess energy is at 0 K, over as much of the bulk crystal as its atoms make, with the rest as Al metal. That is a lower bound, as the conductor may form a richer compound before it can stand beside that element. 1 fΩ m² is 10⁻¹⁵ Ω m², and one quantum is 77.5 µS.", "structure_found_by": "It's a flat cut through the crystal. It keeps r²SCAN's bulk lattice along its plane, in the shortest repeat. PBEsol relaxed all its atoms, both as cut and from a shaken start with no symmetry. The shaken one ended no lower, to within 6 meV, so r²SCAN then relaxed the other. Longer repeats and other packings weren't searched, so it needn't be the lowest form, and a real film might reconstruct or break up. r²SCAN's relaxation has 0.1 eV of smearing, and k-points that span 40 Å or more. With those it also tried a start with parallel moments and one with mixed signs. No moment of 0.1 μB stayed that lowers the cell by 3 meV, so the final runs start with no spin.", "tests": "Our sums gave free electrons' exact conductance within 1% in one, two and three dimensions, but they can miscount at a node or a small gap, usually upwards, unless the mesh there is very fine. Several metals' bulk conductances are within about 1% of those that a second code, our DFT code, gave by another method, and CoSi's and CuAl2's within 3%. A finer mesh moved most tested bulks' by at most about 1%. In seven films, of Cu, Ru, Mo, NiAl, MoP, CoSi and NbAs, a cutoff of 600 eV, 5 Å more vacuum, denser k-points or a finer mesh for the bands moved r²SCAN's conductance by at most 1.1%, its excess energy by 0.4% and its work function by 0.03 eV (0.7%). ", "lab_check": "The conductance hasn't been checked against measurements. The work functions missed our check, on 24 clean faces of ten elements, in films of 1.5 nm or more, against Derry, Kern and Worth's recommended values (as arXiv:1902.07811 quotes them). On average r²SCAN's were 0.28 eV (5.9%) off, PBEsol's 0.20 eV (4.2%) and RPBE's 0.41 eV (8.7%), mostly too low, where our mark was 5%. Their changes between faces were 38 to 43% off, against a mark of 35%, though about 89% had the right sign.", "results": {"r²SCAN": {"ballistic_conductance_along": {"[010]": {"in_quanta_of_2e2_over_h_per_nm_of_width": 3.92, "per_area_of_the_cross_section_per_fOhm_m2": 0.367, "the_bulk's_per_fOhm_m2": 0.435, "over_the_bulk's": 0.843, "quanta_with_the_chemical_potential_shifted_by_eV": {"-0.2": 4.22, "-0.1": 4.18, "+0.1": 3.98, "+0.2": 4.3}}, "[1-1-1]": {"in_quanta_of_2e2_over_h_per_nm_of_width": 3.5, "per_area_of_the_cross_section_per_fOhm_m2": 0.327, "the_bulk's_per_fOhm_m2": 0.313, "over_the_bulk's": 1.05, "quanta_with_the_chemical_potential_shifted_by_eV": {"-0.2": 3.48, "-0.1": 3.35, "+0.1": 3.5, "+0.2": 3.89}}}, "density_of_states_at_the_chemical_potential_per_eV_and_atom_of_the_conductor": 0.552, "the_bulk's_density_of_states": 0.238, "work_function_eV": 4.67, "excess_energy_eV_per_atom": 0.497, "excess_energy_per_nominal_surface_J_m2": 1.92}, "PBEsol": {"lengths_scaled_by": 0.9977, "ballistic_conductance_along": {"[010]": {"in_quanta_of_2e2_over_h_per_nm_of_width": 4.19, "per_area_of_the_cross_section_per_fOhm_m2": 0.393, "the_bulk's_per_fOhm_m2": 0.442, "over_the_bulk's": 0.891, "quanta_with_the_chemical_potential_shifted_by_eV": {"-0.2": 4.56, "-0.1": 3.91, "+0.1": 4.43, "+0.2": 4.38}}, "[1-1-1]": {"in_quanta_of_2e2_over_h_per_nm_of_width": 3.59, "per_area_of_the_cross_section_per_fOhm_m2": 0.337, "the_bulk's_per_fOhm_m2": 0.315, "over_the_bulk's": 1.07, "quanta_with_the_chemical_potential_shifted_by_eV": {"-0.2": 3.9, "-0.1": 3.46, "+0.1": 3.5, "+0.2": 3.85}}}, "density_of_states_at_the_chemical_potential_per_eV_and_atom_of_the_conductor": 0.637, "the_bulk's_density_of_states": 0.256, "work_function_eV": 4.62, "excess_energy_eV_per_atom": 0.505, "excess_energy_per_nominal_surface_J_m2": 1.95}, "RPBE": {"lengths_scaled_by": 1.0113, "ballistic_conductance_along": {"[010]": {"in_quanta_of_2e2_over_h_per_nm_of_width": 4.05, "per_area_of_the_cross_section_per_fOhm_m2": 0.375, "the_bulk's_per_fOhm_m2": 0.428, "over_the_bulk's": 0.878, "quanta_with_the_chemical_potential_shifted_by_eV": {"-0.2": 4.52, "-0.1": 3.95, "+0.1": 4.4, "+0.2": 4.36}}, "[1-1-1]": {"in_quanta_of_2e2_over_h_per_nm_of_width": 3.58, "per_area_of_the_cross_section_per_fOhm_m2": 0.332, "the_bulk's_per_fOhm_m2": 0.305, "over_the_bulk's": 1.09, "quanta_with_the_chemical_potential_shifted_by_eV": {"-0.2": 3.77, "-0.1": 3.36, "+0.1": 3.42, "+0.2": 3.75}}}, "density_of_states_at_the_chemical_potential_per_eV_and_atom_of_the_conductor": 0.647, "the_bulk's_density_of_states": 0.261, "work_function_eV": 4.49, "excess_energy_eV_per_atom": 0.438, "excess_energy_per_nominal_surface_J_m2": 1.65}, "PBEsol+SOC": {"lengths_scaled_by": 0.9977, "ballistic_conductance_along": {"[010]": {"in_quanta_of_2e2_over_h_per_nm_of_width": 4.12, "per_area_of_the_cross_section_per_fOhm_m2": 0.387, "the_bulk's_per_fOhm_m2": 0.441, "over_the_bulk's": 0.876, "quanta_with_the_chemical_potential_shifted_by_eV": {"-0.2": 4.5, "-0.1": 3.89, "+0.1": 4.3, "+0.2": 4.23}}, "[1-1-1]": {"in_quanta_of_2e2_over_h_per_nm_of_width": 3.54, "per_area_of_the_cross_section_per_fOhm_m2": 0.332, "the_bulk's_per_fOhm_m2": 0.315, "over_the_bulk's": 1.05, "quanta_with_the_chemical_potential_shifted_by_eV": {"-0.2": 3.85, "-0.1": 3.44, "+0.1": 3.44, "+0.2": 3.79}}}, "density_of_states_at_the_chemical_potential_per_eV_and_atom_of_the_conductor": 0.635, "the_bulk's_density_of_states": 0.256}}, "agreement_on_the_conductance_per_area": {"[010]": {"range_across_methods_as_percent_of_their_mean": 7, "it_is": "below the bulk's in every method"}, "[1-1-1]": {"range_across_methods_as_percent_of_their_mean": 3, "it_is": "above the bulk's in every method"}}, "inside_the_film": {"about": "In r²SCAN. The shares of the conductance along [010] weigh each state by its projections on the atoms' spheres, which favour d orbitals.", "layers": 17, "spacings_of_the_top_layers_in_the_bulk_and_here_A": [[0.489, 0.536], [0.485, 0.455], [0.511, 0.33]], "percent_of_the_conductance_by_layer_from_the_top": [["Al", 4.1], ["Al", 3.9], ["Al", 2.4], ["Zr", 19.5], ["Al", 2.2], ["Zr", 13.8], ["Al", 1.3], ["Al", 2.1], ["Al", 1.3], ["Al", 2.1], ["Al", 1.3], ["Zr", 13.8], ["Al", 2.2], ["Zr", 19.5], ["Al", 2.4], ["Al", 3.9], ["Al", 4.1]]}, "structure_in_r²SCAN": {"repeat_A": [[3.998, 0.0, 0.0], [1.999, 8.8363, 0.0]], "currents'_directions": {"[010]": [1.0, 0.0, 0.0], "[1-1-1]": [0.221, 0.975, 0.0]}, "atoms_A": [["Al", 3.998, 1.616, 7.528], ["Al", 1.999, 3.655, 8.063], ["Al", 3.998, 5.562, 8.518], ["Zr", 1.999, 7.824, 8.848], ["Al", 1.999, 0.974, 9.382], ["Zr", 3.998, 2.939, 10.052], ["Al", 1.999, 5.11, 10.398], ["Al", 3.998, 7.269, 10.803], ["Al", 3.998, 0.452, 11.4], ["Al", 1.999, 2.471, 11.997], ["Al", 3.998, 4.63, 12.402], ["Zr", 1.999, 6.801, 12.748], ["Al", 1.999, -0.07, 13.418], ["Zr", 3.998, 1.917, 13.952], ["Al", 1.999, 4.179, 14.282], ["Al", 3.998, 6.086, 14.737], ["Al", 0.0, -0.711, 15.272]]}, "run_times": ["r²SCAN relaxation of a bulk crystal, in VASP, 4 runs (1 to 8 atoms): 12 to 1,015 s each on 16 vCPUs (AMD EPYC, Intel Xeon).", "r²SCAN bands of a bulk crystal, in VASP (8 atoms): 2,958 s on 32 vCPUs (AMD EPYC).", "PBEsol relaxation of a bulk crystal, in VASP, 4 runs (1 to 8 atoms): 6 to 493 s each on 16 vCPUs (AMD EPYC).", "PBEsol bands of a bulk crystal, in VASP (8 atoms): 1,042 s on 32 vCPUs (Intel Xeon).", "RPBE relaxation of a bulk crystal, in VASP, 4 runs (1 to 8 atoms): 6 to 1,514 s each on 16 vCPUs (AMD EPYC, Intel Xeon).", "RPBE bands of a bulk crystal, in VASP (8 atoms): 1,830 s on 32 vCPUs (AMD EPYC).", "PBEsol bands with spin–orbit coupling of a bulk crystal, in VASP (8 atoms): 4,928 s on 32 vCPUs (Intel Xeon).", "PBEsol relaxation of a film, in VASP, 2 runs (17 atoms): 121 to 385 s each on 32 vCPUs (AMD EPYC).", "r²SCAN relaxation of a film, in VASP (17 atoms): 619 s on 32 vCPUs (Intel Xeon).", "r²SCAN single point of a film, in VASP, 2 runs (17 atoms): 358 to 703 s each on 32 vCPUs (AMD EPYC).", "r²SCAN bands of a film, in VASP (17 atoms): 1,225 s on 32 vCPUs (AMD EPYC).", "r²SCAN single point of a bulk crystal, in VASP, 2 runs (1 to 8 atoms): 20 to 2,388 s each on 16 vCPUs (AMD EPYC).", "PBEsol bands of a film, in VASP (17 atoms): 600 s on 32 vCPUs (AMD EPYC).", "PBEsol single point of a bulk crystal, in VASP, 2 runs (1 to 8 atoms): 5 to 1,086 s each on 16 vCPUs (AMD EPYC).", "RPBE bands of a film, in VASP (17 atoms): 557 s on 32 vCPUs (Intel Xeon).", "RPBE single point of a bulk crystal, in VASP, 2 runs (1 to 8 atoms): 37 to 740 s each on 16 vCPUs (AMD EPYC, Intel Xeon).", "PBEsol bands with spin–orbit coupling of a film, in VASP (17 atoms): 1,443 s on 32 vCPUs (Intel Xeon)."]}